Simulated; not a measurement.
{"formula": "SrSnO3", "space_group": "Pnma", "property": "Bader charges", "method": {"name": "r²SCAN, with Bader's analysis of the density", "program": "our DFT code", "known_error": "In our tests on over 100 crystals, our DFT code's and VASP's mean charges of an element differed by 0.01 e in the median, and by about 0.3 e at most, in perchlorates, where our DFT code's match a calculation with all the electrons."}, "notes": ["A Bader charge is not an oxidation state: in a salt it's usually smaller, and in an alloy it also counts how the atoms share the space.", "Our own script averages the atoms' charges, and gives any maximum of the density on a bond between two like atoms of a non-metal or metalloid to those atoms.", "The values leave out spin–orbit coupling.", "The remaining notes are on the crystal's structure and ground state.", "The gap in r²SCAN is typically 20 to 30% too narrow, by our tests."], "structure": {"cell": {"a": 5.73, "b": 8.09, "c": 5.72}, "sites": [["Sr", "4c", 0.0272, 0.25, 0.4945], ["Sn", "4a", 0, 0, 0], ["O", "4c", 0.4863, 0.25, 0.5671], ["O", "8d", 0.217, 0.5353, 0.7166]], "relaxed_in": "r²SCAN", "starting_structure": "a measured one from the Crystallography Open Database"}, "values": {"mean_charges_e": {"Sr": 1.63, "Sn": 2.58, "O": -1.4}, "mean_basin_volumes_Å3": {"Sr": 16.0, "Sn": 9.6, "O": 13.6}}, "ground_state": {"method": "r²SCAN", "program": "our DFT code", "energy_above_hull_meV_per_atom": 0, "magnetic_order": "none"}, "run_times": {"this_property": ["Our DFT code, r²SCAN single point with Bader charges (20 atoms, 150 k-points): 36 s on 4 vCPUs (AMD EPYC)."]}}